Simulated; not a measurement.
{"formula": "CsNaPb2I6", "space_group": "R3", "property": "electric field gradients and quadrupole couplings", "method": {"name": "r²SCAN+rVV10", "program": "dft", "known_error": "In our tests on 74 crystals, 83 quadrupole couplings of various elements lay typically 10% from the measured ones, and within 25% four times in five, though small ones can be far off."}, "notes": ["The gradients are for atoms at rest. Vzz is the tensor's principal value of largest size. A coupling is the size of eQVzz/h, for the isotope's tabulated quadrupole moment Q (Stone, IAEA, INDC(NDS)-0833, 2021). A site's number counts its element's sites in the structure's order.", "Spin–orbit coupling is left out, which can move the gradients at and beside Pb and I. In our tests it moved some heavy elements' by next to nothing, and Bi's in Bi₂Se₃ by over half.", "We haven't compared a gradient at Pb1 and Pb2 with measurement, so the known error doesn't cover it.", "The remaining notes are on the crystal's structure and ground state.", "Without spin–orbit coupling, the gap in r²SCAN+rVV10 of a halide of Tl or Pb is typically about 10% too narrow.", "With spin–orbit coupling a gap in r²SCAN+rVV10 is usually too narrow, so it needn't be nearer the real one than the gap without."], "structure": {"cell": {"a": 8.44, "c": 21.96}, "sites": [["Cs", "3a", 0, 0, 0], ["Na", "3a", 0, 0, 0.466], ["Pb", "3a", 0, 0, 0.2694], ["Pb", "3a", 0, 0, 0.7827], ["I", "9b", 0.0056, 0.3533, 0.5311], ["I", "9b", 0.0107, 0.5766, 0.0331]], "relaxed_in": "r²SCAN+rVV10", "starting_structure": "a calculated one from the Alexandria database"}, "values": {"sites": {"Cs": {"Vzz_1e21_V_per_m2": 4.62, "asymmetry": 0.0, "isotope": "133Cs", "quadrupole_coupling_size_MHz": 0.383, "highest_NQR_line_MHz": 0.082}, "Na": {"Vzz_1e21_V_per_m2": 0.063, "asymmetry": 0.0, "isotope": "23Na", "quadrupole_coupling_size_MHz": 0.158, "highest_NQR_line_MHz": 0.079}, "Pb1": {"Vzz_1e21_V_per_m2": 0.99, "asymmetry": 0.0}, "Pb2": {"Vzz_1e21_V_per_m2": -0.068, "asymmetry": 0.0}, "I1": {"Vzz_1e21_V_per_m2": 23.9, "asymmetry": 0.65, "Vzz_axis": "at 19° to its shortest bond (to Pb)", "isotope": "127I", "quadrupole_coupling_size_MHz": 398, "highest_NQR_line_MHz": 111}, "I2": {"Vzz_1e21_V_per_m2": 32.7, "asymmetry": 0.02, "Vzz_axis": "towards a neighbouring Pb", "isotope": "127I", "quadrupole_coupling_size_MHz": 543, "highest_NQR_line_MHz": 163}}}, "ground_state": {"method": "r²SCAN+rVV10", "program": "dft", "energy_above_hull_meV_per_atom": 62, "magnetic_order": "none"}, "notes_on_the_results": {"notes": ["By Löwdin's projections, I1's p orbital along the axis of Vzz holds 1.65 electrons, and the two across it 1.87 each on average; I2's p orbital along the axis of Vzz holds 1.61 electrons, and the two across it 1.88 each on average. These counts move charge from anions to cations, so they compare only between sites with like neighbours, and to about 0.03 electron. In our tests such counts followed large changes of a gradient, but not always those of about 10%."]}, "run_times": {"this_property": ["r²SCAN+rVV10 single point with electric field gradients (10 atoms, 98 k-points): 31 s on 4 vCPUs (Intel Xeon).", "r²SCAN+rVV10 single point (10 atoms, 98 k-points): 39 s on 4 vCPUs (Intel Xeon).", "Together these used 4.7 vCPU-minutes."]}}